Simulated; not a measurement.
{"formula": "C10H10N4S", "space_group": "P-1", "property": "refractive index and optical absorption", "method": {"name": "r²SCAN+rVV10 by independent particles, moved to HSE06's gap, without excitons, local fields, phonons or spin–orbit coupling", "program": "dft", "known_error": "In our tests on three crystals of molecules or rare-gas atoms the refractive index was 6 to 9% too high, partly because their relaxed cells are denser than the measured ones."}, "notes": ["Local fields, which are strong in a molecule or a molecular ion, would lower the index most along its bonds, and can halve the birefringence.", "The onsets rest on HSE06's gap, which is too narrow in such crystals, and leave out excitons, which lower a real edge and so take back much of that error, or reverse it. In our two tests, that gap lay 0.3 and 0.4 eV above the measured edge of absorption.", "Coordinates of k are in the reciprocal axes of the conventional cell.", "The remaining notes are on the crystal's structure and ground state.", "In a crystal of molecules, the gap in r²SCAN+rVV10 was typically 35 to 45% narrower than by G₀W₀ in our tests."], "values": {"refractive_index_at_long_wavelengths": 1.89, "electronic_permittivity": 3.57, "refractive_index_at_589_nm": 1.98, "refractive_index_at_589_nm_by_polarisation": {"at 26° from b": 1.57, "at 30° from a": 2.04, "at 39° from c": 2.26}, "birefringence_at_long_wavelengths": 0.562, "birefringence_at_589_nm": 0.688, "abbe_number": 11, "onset_of_direct_absorption_at_1_per_μm_eV": 3.21, "onset_above_band_gap_eV": 0.12, "onset_of_direct_absorption_at_10_per_μm_eV": 3.32, "direct_absorption_at_589_nm_per_μm": 0, "efficiency_of_an_ideal_solar_cell_0.5_μm_thick_by_direct_absorption_percent": 2.6}, "structure": {"cell": {"a": 6.784, "b": 7.283, "c": 10.751, "alpha": 77.65, "beta": 87.13, "gamma": 70.26}, "sites": [["C", "2i", 0.0225, 0.2489, -0.0021], ["C", "2i", 0.0248, 0.5432, 0.2137], ["C", "2i", 0.0717, 0.8317, 0.8886], ["C", "2i", 0.0948, 0.8175, 0.4009], ["C", "2i", 0.109, 0.6215, 0.1031], ["C", "2i", 0.1909, 0.4067, 0.7753], ["C", "2i", 0.24, 0.2001, 0.9866], ["C", "2i", 0.2403, 0.9919, 0.6436], ["C", "2i", 0.3233, 0.7359, 0.387], ["C", "2i", 0.323, 0.278, 0.8758], ["H", "2i", 0.1254, 0.4412, 0.2919], ["H", "2i", 0.2417, 0.7868, 0.8865], ["H", "2i", 0.2538, 0.4709, 0.6887], ["H", "2i", 0.2777, 0.5807, 0.0939], ["H", "2i", 0.3262, 0.1343, 0.4659], ["H", "2i", 0.3414, 0.1037, 0.0662], ["H", "2i", 0.363, 0.6249, 0.3272], ["H", "2i", 0.3845, 0.8543, 0.3424], ["H", "2i", 0.3955, 0.6652, 0.4811], ["H", "2i", 0.4916, 0.2385, 0.8676], ["N", "2i", 0.0094, 0.2388, 0.5022], ["N", "2i", 0.0383, 0.0331, 0.6893], ["N", "2i", 0.0476, 0.0461, 0.2038], ["N", "2i", 0.2128, 0.1233, 0.5319], ["S", "2i", 0.4687, 0.8206, 0.704]], "relaxed_in": "r²SCAN+rVV10", "starting_structure": "a measured one from the Crystallography Open Database"}, "ground_state": {"method": "r²SCAN+rVV10", "program": "dft", "energy_above_hull_meV_per_atom": 248, "magnetic_order": "none"}, "notes_on_the_results": {"notes": ["Every transition is moved up by 0.77 eV, which makes the least direct gap 3.21 eV, as in HSE06. The band gap in HSE06 is 3.09 eV, and without phonons nothing is absorbed between the two.", "The transition across r²SCAN+rVV10's least direct gap, at a point near k = (0.5, 0.07, −0.17), is weak: its Kane energy 2|p|²/m is 0.28 eV, as a mean over polarisations. The first transition at that point whose mean Kane energy is 1 eV or more lies 1.51 eV higher.", "Some polarisation reaches 1 per μm at 3.21 eV, and at 3.63 eV all of them do, a spread of 0.41 eV. The first polarisation lies at 33° from a and the last at 27° from b, 80° apart.", "Up to 10 eV, the mean ε₂, smoothed by 0.1 eV, has 7 peaks, of which the lowest in energy and the most prominent are 2.4 at 3.5 eV, 3.2 at 4.8 eV, 2.8 at 6.0 eV and 2.2 at 8.2 eV.", "Sunlight (AM1.5G) offers 1.4 mA/cm² above the band gap of 3.09 eV, of which a film 500 nm thick on a mirror, with no reflection at its front, absorbs 1.0 by direct transitions. With only the radiative loss of a perfect absorber with that gap, a film's efficiency would be 2.6%.", "The remaining notes are on the crystal's structure and ground state.", "Its volume ends 7% smaller than in the measured structure from which it began. The calculation leaves out thermal and zero-point expansion."]}, "run_times": {"this_property": ["HSE06 single point with band energies (50 atoms, 24 k-points, bands at 5 k-points): 35 s on 32 vCPUs (Intel Xeon).", "r²SCAN+rVV10 single point with independent-particle optics (50 atoms, 40 k-points, 196 bands, k·p interpolation between the k-points): 43 s on 16 vCPUs (AMD EPYC).", "r²SCAN+rVV10 single point with independent-particle optics (50 atoms, 40 k-points, 1 k-point for the optics, 65 empty bands): 22 s on 16 vCPUs (AMD EPYC).", "Together these used 36 vCPU-minutes."]}}